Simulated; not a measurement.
{"formula": "BN", "space_group": "R3m", "property": "piezoelectric response", "method": {"name": "r²SCAN+rVV10, from the Berry phases and stresses of strained cells, the Born charges and the vibrations at Γ, at 0 K, with the response to a field in r²SCAN", "program": "dft", "known_error": "In our tests of r²SCAN on three crystals like wurtzite, d₃₃ was 2 to 20% from the measured one, and a soft crystal's coefficients, or those whose electrons' and atoms' parts largely cancel, can be much further off."}, "notes": ["The coefficients are the independent ones of one domain, in Voigt's notation, with x along a and y in the plane of a and b. e is for a held strain, and d for a free crystal. Both change sign in the inverted crystal.", "The remaining notes are on the crystal's structure and ground state.", "The gap in r²SCAN+rVV10 is typically 20 to 30% too narrow, by our tests."], "caution": "Some of these results are doubtful; see the notes after them.", "values": {"largest_longitudinal_e_C_per_m2": 0.37, "largest_longitudinal_d_pC_per_N": 3.4, "largest_shear_d_pC_per_N": 3.2, "size_of_hydrostatic_d_pC_per_N": 3.3, "largest_longitudinal_g_mV_m_per_N": 119, "largest_thickness_coupling_k2_percent": 1.5, "largest_shear_thickness_coupling_k2_percent": 1.2, "largest_clamped_film_e31f_C_per_m2": 0.44, "largest_harvesting_figure_GPa": 3.6, "e_C_per_m2": {"e15": 0.02, "e22": -0.37, "e31": 0.04, "e33": -0.13}, "d_pC_per_N": {"d15": 1.7, "d22": -0.5, "d31": 0.0, "d33": -3.4}, "elastic_constants_GPa": {"C11": 934, "C12": 204, "C13": -0.7, "C33": 38.0, "C44": 6.4, "C14": 4.0}}, "structure": {"cell": {"a": 2.5, "c": 9.759}, "sites": [["B", "3a", 0, 0, 0], ["N", "3a", 0, 0, 0.333]], "relaxed_in": "r²SCAN+rVV10", "starting_structure": "a calculated one from the Open Quantum Materials Database"}, "ground_state": {"method": "r²SCAN+rVV10", "program": "dft", "energy_above_hull_meV_per_atom": 0, "magnetic_order": "none"}, "notes_on_the_results": {"notes": ["The longitudinal e is largest in size along (x, y, z) = (0.00, −1.00, 0.07), at +0.37 C/m². Of that, +1.08 comes from the electrons with the atoms held, and −0.71 from the atoms' shifts, which follow the vibration at 1372 cm⁻¹ (56% B and 44% N, by kinetic energy).", "A plate's most nearly longitudinal thickness vibration has a coupling k² of up to 1.5%, with the plate's normal along c. Along it, the static permittivity with the cell held is 3.1, and the stiffness against stretching is 38 GPa. A shear thickness vibration's k² is up to 1.2%, with the normal along (x, y, z) = (0.13, 0.13, 0.98). Its motion is along (x, y, z) = (−0.42, −0.38, 0.82), with an e of 0.11 C/m² in size and a stiffness at zero field of 36.4 GPa. The static permittivity along that normal is 3.2.", "In a film that its substrate holds in the plane, the transverse coefficient e₃₁,f, which is the charge on its faces for a stretch in the plane, is up to 0.44 C/m² in size, with the film's normal along (x, y, z) = (0.00, 0.99, 0.16). With that normal, e₃₁,f is +0.44 C/m² for a stretch along (x, y, z) = (1.00, 0.00, 0.00), against −0.03 for one across that. Of the +0.44, +1.30 comes from the electrons with the atoms held, and −0.86 from the atoms' shifts, which follow the vibration at 1372 cm⁻¹ (56% B and 44% N, by kinetic energy). The harvesting figure e₃₁,f²/ε is up to 3.6 GPa, with the normal along (x, y, z) = (0.00, 0.96, 0.29), where the film's relative permittivity is 6.0.", "In size, the largest longitudinal d is 3.4 pC/N, along c. The largest voltage coefficient g of a plate with electrodes on its faces, which is d over the free crystal's permittivity, both along its normal, is 119 mV m/N, along c. The largest shear coefficient of any cut is 3.2 pC/N in size, with the field along (x, y, z) = (0.00, −0.55, 0.84), and the shear in a plane that contains the field. The hydrostatic coefficient, which is the polarisation that an equal pressure on all sides gives, is 3.3 pC/N in size. For a field along the polar axis, in whichever sense gives the larger result, the least of the three principal strain coefficients is 0.0 pC/N. That is no further from zero than its error of 0.8 pC/N, so its sign isn't settled.", "The electrons' and the atoms' parts largely cancel, so e and the figures that follow from it are rough.", "The remaining notes are on the crystal's structure and ground state.", "The crystal's relaxation began in space group Cm with 2 atoms in the primitive cell, and ended within 0.03 Å of the higher symmetry of space group R3m."]}, "run_times": {"this_property": ["r²SCAN+rVV10 finite-difference Γ-point phonons with their ground state (2 atoms, 486 k-points): 17 s on 4 vCPUs (Intel Xeon).", "r²SCAN DFPT permittivity and Born charges with their ground state (2 atoms, 486 k-points, further k-points of its own for the field's response): 10 s on 4 vCPUs (Intel Xeon).", "r²SCAN+rVV10 single point with Berry-phase polarisation, 9 runs (2 atoms, 700 k-points): 6 to 8 s each on 4 vCPUs (Intel Xeon), summing to 61 s.", "Together these used 5.9 vCPU-minutes."]}}